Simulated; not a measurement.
{"formula": "SrLaInO4", "space_group": "Pca2_1", "property": "point defect", "of": {"defect": "La on Sr's site"}, "method": {"name": "r²SCAN supercell at one k-point, searched from several starting structures in PBEsol, corrected for its size, and set against HSE06's band edges", "program": "VASP 6.6.1, with our DFT code for the band edges and the permittivity, and pydefect 0.10.1 for the correction"}, "notes": ["Charges from +1 to −1 were calculated, in a supercell of 112 atoms whose images lie 11.9 Å apart. There, at one mean-value k-point, away from Γ, VASP relaxed eleven defect structures with PBEsol, and then, with r²SCAN, the best at each charge that the defect held. A relaxation stops, often at its first step in the second functional, once it is predicted to gain under 4 meV more in the first or 8 meV in the second, and that gain is counted. One that runs out of steps may have up to 50 meV left. The size correction (after Kumagai and Oba) uses a static permittivity of 17.6 to 17.9 by axis.", "This La has its usual valence at a charge of +1, so at −1 the last electrons may be trapped on the host's atoms beside it. Only the nearest neighbours are listed, so longer bonds may be left out. HSE06 often makes so wide a gap too narrow, by a few tenths of an eV or, in the widest, by over 2 eV, so levels may lie further from one edge or both than is given, and one just inside the true gap may be missed. The edges' error also passes into the formation energies of charged states, and of those with a shallow or localised carrier.", "The remaining notes are on the crystal's structure and ground state.", "The gap in r²SCAN is typically 20 to 30% too narrow, by our tests."], "caution": "Some of these results are doubtful; see the notes after them.", "structure": {"cell": {"a": 12.557, "b": 5.945, "c": 5.86}, "sites": [["Sr", "4a", 0.1477, 0.2067, 0], ["La", "4a", 0.146, 0.6932, 0.4808], ["In", "4a", 0.0005, 0.2461, 0.4895], ["O", "4a", 0.0281, 0.46, 0.7804], ["O", "4a", 0.0324, 0.9511, 0.69], ["O", "4a", 0.1696, 0.3008, 0.4138], ["O", "4a", 0.1744, 0.7756, 0.0823]], "relaxed_in": "r²SCAN", "starting_structure": "a calculated one from the Materials Project"}, "values": {"host_band_gap_eV": 4.31, "stable_charges": [1, -1], "transition_levels": [{"charges": "+1/-1", "above_valence_band_eV": 4.12, "below_conduction_band_eV": 0.19}], "formation_energy_with_fermi_level_at_valence_band_top_eV": {"+1": -2.62, "-1": 5.62}, "formation_energy_with_fermi_level_in_mid_gap_eV": -0.47, "growth_for_these_energies": {"favours_the_defect": "most", "chemical_potentials_from_elements_at_0_K_eV": {"La": -4.33, "Sr": -2.7}, "in_equilibrium_with": ["the phases into which the crystal would decompose, in its place", "elemental In", "solid La₂O₃ from the Materials Project", "solid SrO from the Materials Project", "solid SrIn₂O₄ from the Materials Project"]}, "opposite_growth": {"chemical_potentials_from_elements_at_0_K_eV": {"La": -7.56, "Sr": -4.85}, "in_equilibrium_with": ["the phases into which the crystal would decompose, in its place", "O₂ gas at 1000 K and 1 bar", "solid La₂O₃ from the Materials Project", "solid SrO from the Materials Project"], "adds_to_formation_energy_eV": 1.07}}, "ground_state": {"method": "r²SCAN", "program": "our DFT code", "energy_above_hull_meV_per_atom": 35, "magnetic_order": "none"}, "notes_on_the_results": {"notes": ["Aligned by the mean electrostatic potential, HSE06's valence-band top lies 0.64 eV below r²SCAN's, and its conduction-band bottom 0.17 eV above r²SCAN's, whose gap is 3.50 eV with the supercell's settings. Unless it is said below, a deep level stays put while those edges move, so its depth changes by that edge's shift.", "The level (+1/−1) takes more than one electron at once (negative U), and there the charge 0 lies 0.17 eV higher by a hydrogen-like estimate.", "At a charge of +1, it has 6 O at 2.32 to 2.70 Å, where Sr had 6 O at 2.41 to 2.78 Å. At a charge of −1, it has 6 O at 2.28 to 2.87 Å, where Sr had 6 O at 2.41 to 2.78 Å, and one O atom has moved 1.5 Å away from the defect's site.", "These energies put the crystal 35 meV per atom above its competing phases of other formulas, so it is taken as level with them, which narrows the chemical potentials' range or fixes them.", "Where La has a partly filled d or f shell, its levels are less sure, since r²SCAN misplaces such a shell. At a charge of −1 the extra electrons spread widely from each of the search's usual starting structures that settled in PBEsol, whose conduction band lies too low. So four distorted starting structures were relaxed again at a k-point where that band lies 0.65 eV higher. The lowest structure that kept those electrons localised was relaxed in r²SCAN at the usual k-point, and kept them there too.", "O₂ is taken as no richer than at 1000 K and 1 bar, and all else is at 0 K. With the Fermi level less than 2.62 eV above the valence-band top its energy is below zero, so it would form until it had pushed the Fermi level back."], "on_the_method": {"known_error": "This sort of defect wasn't checked systematically, but donors' levels deeper than 0.1 eV were 0.4 eV from measured ones on average, and anion vacancies' 0.6 eV; formation energies were 0.5 eV off for Schottky and Frenkel pairs, nearly all in halides, and a like calculation of neutral oxygen vacancies was 0.8 eV off."}}, "run_times": {"this_property": ["Our DFT code, r²SCAN single point (28 atoms, 24 k-points): 27 s on 4 vCPUs (Intel Xeon 6975P-C).", "Our DFT code, HSE06 single point with band energies (28 atoms, 18 k-points, bands at 1 k-point): 2.5 min on 16 vCPUs (AMD EPYC).", "Our DFT code, r²SCAN single point with band energies (28 atoms, 75 k-points, bands at 4 k-points): 16 s on 4 vCPUs (AMD EPYC 9R05).", "Our DFT code, r²SCAN DFPT Γ-point phonons, permittivity and Born charges with their ground state (28 atoms, 24 k-points, further k-points of its own for the field's response): 7.1 min on 4 vCPUs (Intel Xeon 6975P-C).", "pydefect, finite-size charge corrections, 16 runs: 2 to 4 s each on 4 vCPUs, summing to 41 s.", "Its runs, timed or not, include those on the perfect crystal, and any on an element, but not those behind its hull of competing phases."]}}